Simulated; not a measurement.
{"formula": "LaNiCuZn2", "space_group": "Imm2", "property": "orbital make-up of the electronic states", "method": {"name": "r²SCAN, with Löwdin's projections of the states", "program": "our DFT code", "known_error": "In our tests on 61 crystals, our DFT code and VASP agreed within 0.05 eV on a centre and 1 point on a share nine times in ten, but another choice of orbitals often changes a share by 10 to 60% of itself, and typically moves a centre by 0.1 eV, or by 0.3 for an early metal's d and 0.7 for a metal's p."}, "notes": ["Our DFT code projects the states on free atoms' orbitals, made orthogonal by Löwdin's method, and our own script averages over energy, so counts and shares are approximate.", "A shell's centre is the mean energy of the middle 80% of its filled states, over all its element's atoms, and its marks are the means around their 10% and 90% points. Its count includes its share of the bonds, so a formally empty shell has one too.", "In our tests against measurement (in arXiv:1505.05245 and arXiv:2007.11150), r²SCAN put the d states of Zn and Cd 1.6 to 3.2 eV too high.", "Energies are from the Fermi level, and states are counted down to −12 eV, or −17 for La 5d and Zn 3d. A shell may have gaps between its marks, so its centre is a mean and needn't be a level. Weight in a distant band can pull a mark far out, and the centre too.", "Densities of states are of both spins, and are converged to about 5%, except beside narrow peaks and in dips. Those at the Fermi level are averaged over about 0.1 eV, so beside a steep edge they take in its tail.", "The d shell of La is wide enough to take in part of the neighbours' states, so its weight in the filled states and at the Fermi level can be too high.", "The f shell of La is empty in the free atom, so its count is mixed in from other states, and its weight in the filled states and at the Fermi level depends much on the projection."], "caution": "Some of these results are doubtful; see the notes after them.", "structure": {"cell": {"a": 4.001, "b": 4.121, "c": 10.648}, "sites": [["La", "2a", 0, 0, 0], ["Ni", "2a", 0, 0, 0.3977], ["Cu", "2b", 0, 0.5, 0.2661], ["Zn", "2a", 0, 0, 0.6275], ["Zn", "2b", 0, 0.5, 0.7639]], "relaxed_in": "r²SCAN", "starting_structure": "a calculated one from the Alexandria database"}, "values": {"filled_shells": {"La 5d": {"electrons_per_atom": 2.6, "centre_eV": -2.38, "lower_mark_eV": -5.7, "upper_mark_eV": -0.4}, "La 4f": {"electrons_per_atom": 0.2, "centre_eV": -1.6, "lower_mark_eV": -4.3, "upper_mark_eV": -0.2}, "Ni 3d": {"electrons_per_atom": 9.0, "centre_eV": -1.71, "lower_mark_eV": -2.9, "upper_mark_eV": -1.0}, "Cu 3d": {"electrons_per_atom": 9.8, "centre_eV": -3.08, "lower_mark_eV": -3.7, "upper_mark_eV": -2.0}, "Zn 3d": {"electrons_per_atom": 10.0, "centre_eV": -7.47, "lower_mark_eV": -7.8, "upper_mark_eV": -7.1}}, "states_at_the_fermi_level_per_eV_per_atom": 0.49, "mean_states_per_eV_per_atom_in_ranges_from_the_fermi_level": {"−1.5 to 0 eV": 0.77, "−0.3 to 0 eV": 0.46, "0 to 0.3 eV": 0.59, "0 to 1.5 eV": 0.64}, "shares_at_the_fermi_level_percent": {"La 5d": 30, "Ni 3d": 17, "La 4f": 4, "Cu 3d": 3, "Zn 3d": 1, "the rest": 45}, "states_at_the_fermi_level_per_eV_per_atom_of_its_element": {"La 5d": 0.74, "La 4f": 0.1, "Ni 3d": 0.41, "Cu 3d": 0.083, "Zn 3d": 0.009}}, "ground_state": {"method": "r²SCAN", "program": "our DFT code", "energy_above_hull_meV_per_atom": 88, "magnetic_order": "none"}, "notes_on_the_results": {"notes": ["Within 1.5 eV of the Fermi level the density of states, per eV and atom and averaged over about 0.1 eV, is highest (2.64) at the lower end of that range. Within 1.5 eV of the Fermi level it is lowest (0.35) at the upper end of that range.", "The rest of the states lies in shells that aren't named, such as most elements' outer s, or in no orbital, as between the atoms. At the Fermi level it is so large that the named shells are a poor description. Most metals' empty p shells aren't projected on, so their neighbours' counts and shares take in part of that weight."]}, "run_times": {"this_property": ["Our DFT code, r²SCAN single point with density of states (5 atoms, 10×10×10 k-mesh, 18×18×18 k-mesh for the density of states): 28 s on 16 vCPUs (AMD EPYC)."]}}